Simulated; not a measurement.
{"property": "formation energy of a vacancy, by several methods", "host": "Y3Al5O12", "host_structure": "garnet", "defect": "neutral vacancy of O", "charge": 0, "unpaired_electrons": 0, "definition": "The energy to take one atom of O out of the crystal and into half a free O₂ molecule in its triplet, which each method calculates in a box of 11 Å at Γ, with no empirical correction. The vacancy was relaxed from one slightly shaken start, and no other form or spin was sought. The neutral state needn't be the stable one.", "in_every_method": "The structures are r²SCAN's, in fixed supercells on the host's r²SCAN lattice, and the other methods' values are at those. A method shares the doubts of those that it builds on. There is no zero-point, thermal or spin–orbit term, and the two functionals have no added dispersion term. The values are for supercells with no spin polarisation, and a state with opposite moments on two parts of the defect can be lower.", "check_against_measurements": "The measured energies are few and unsure, and were converted to these references. Those of O vacancies are in MgO, SrO, BaO, Cu₂O and ThO₂, where ThO₂'s is of an ionised vacancy, and the methods agree far better with each other than with MgO's, BaO's and ThO₂'s. Those of F centres are in CsCl, CsBr and CsI.", "methods": [{"method": "r²SCAN", "program": "dft", "how": "Plane-wave PAW DFT at 520 eV, in 320 sites. The structures were relaxed with Γ alone, and the value is from single points with one mean-value k-point.", "known_error": "It missed 5 measured O vacancies by 0.98 eV on average (at worst 1.89 too low), and 3 F centres by 0.27.", "formation_energy_eV": 6.97}, {"method": "HSE06", "program": "dft", "how": "r²SCAN's value, plus the change from r²SCAN to HSE06 in self-consistent single points, in 80 sites at 520 eV with 2×2×2 k-points.", "known_error": "It missed 5 measured O vacancies by 1.25 eV on average (at worst 2.31 too low), and 3 F centres by 0.53.", "formation_energy_eV": 6.65}, {"method": "RPA+ on r²SCAN's orbitals", "program": "dft", "how": "r²SCAN's value, plus the change from r²SCAN to exact exchange with random-phase correlation and a local short-range correction, evaluated once on r²SCAN's orbitals. That is for the whole cell of 80 sites at 500 eV, without the cores' correlation, at the one k-point (½, ½, 0).", "known_error": "It missed 5 measured O vacancies by 0.90 eV on average (at worst 1.82 too low), and 3 F centres by 0.13.", "formation_energy_eV": 6.98, "each_run_with_its_scf": ["8.5 minutes on 32 vCPUs, with 16 GiB", "8.7 minutes on 32 vCPUs, with 16 GiB", "0.5 minutes on 32 vCPUs, with 3 GiB"]}, {"method": "RPA+ on HSE06's orbitals", "program": "dft", "how": "HSE06's value, plus the change from HSE06 to exact exchange with random-phase correlation and a local short-range correction, evaluated once on HSE06's orbitals. That is for the whole cell of 80 sites at 500 eV, without the cores' correlation, at the one k-point (½, ½, 0).", "known_error": "It missed 5 measured O vacancies by 0.86 eV on average (at worst 1.76 too low), and 3 F centres by 0.12.", "formation_energy_eV": 7.03, "each_run_with_its_scf": ["11.2 minutes on 32 vCPUs, with 24 GiB", "11.3 minutes on 32 vCPUs, with 24 GiB", "1.1 minutes on 32 vCPUs, with 3 GiB"]}, {"method": "CCSD(T) embedded in RPA+", "program": "dft", "how": "The value in RPA+ on HSE06's orbitals, plus the change when coupled cluster with singles, doubles and perturbative triples replaces it for 64 electrons on and around 6 O, 2 Al and 2 Y in the perfect crystal, and for the same region with its defect, in the same cell and at the same k-point. It keeps about 8 to 11 virtual natural orbitals for each occupied one, with an MP2 correction for more. The rest of the crystal stays in RPA+. The molecule is wholly in CCSD(T).", "known_error": "It missed 5 measured O vacancies by 0.84 eV on average (at worst 1.71 too low), and 3 F centres by 0.05. More virtual orbitals raised MgO's by 0.03 eV, but a Schottky pair's in NaCl by 0.27. No larger region was tried, and it could move a value by tenths of an eV.", "formation_energy_eV": 7.26, "each_run_with_its_scf_and_rpa": ["34.1 minutes on 32 vCPUs, with 36 GiB", "33.3 minutes on 32 vCPUs, with 39 GiB", "1.1 minutes on 32 vCPUs, with 3 GiB", "3.3 minutes on 32 vCPUs, with 8 GiB"]}], "warnings_in_those_runs": {"correlation_precision": "With these settings, the correlated method runs partly below double precision."}, "structures": {"about": "r²SCAN's places in the smaller cell, in Å, of the atoms near the change, in the perfect crystal and then with each defect. A star marks CCSD(T)'s region.", "unit_cell_ang": [[-6.005, 6.005, 6.005], [6.005, -6.005, 6.005], [6.005, 6.005, -6.005]], "supercell_ang": [[-6.005, 6.005, 6.005], [6.005, -6.005, 6.005], [6.005, 6.005, -6.005]], "atoms": ["O* 0.00 0.00 0.00 → absent", "Al* 1.13 -0.60 1.21 → 1.06 -0.54 1.09", "Al* -0.37 -0.60 -1.79 → -0.36 -0.63 -1.82", "Y* -1.87 -0.60 1.21 → -1.87 -0.61 1.23", "Y* -0.37 2.40 -0.29 → -0.37 2.45 -0.28", "O* -0.97 1.18 -2.16 → -0.93 1.17 -2.11", "O* -2.16 -0.97 -1.18 → -2.13 -0.97 -1.17", "O* 0.00 -1.21 2.43 → 0.01 -1.20 2.41", "O* 1.42 -0.24 -2.39 → 1.42 -0.24 -2.39", "O* 0.24 -2.39 -1.42 → 0.24 -2.40 -1.44", "O -1.58 1.79 1.58 → -1.57 1.78 1.57", "O 2.03 2.03 -0.58 → 2.02 2.04 -0.58", "O 2.27 0.61 1.82 → 2.26 0.62 1.81", "O 2.27 -1.82 0.61 → 2.26 -1.81 0.60"]}, "run_times": ["r²SCAN relaxation of the crystal, in the DFT code (80 atoms): 83 s on 16 vCPUs (AMD EPYC).", "r²SCAN relaxation, in the DFT code, 3 runs (2 to 319 atoms): 8 to 61 s each on 16 vCPUs (AMD EPYC).", "r²SCAN single point, in the DFT code, 5 runs (2 to 320 atoms): 11 to 73 s each on 16 vCPUs (AMD EPYC).", "HSE06 single point, in the DFT code, 3 runs (2 to 80 atoms): 15 to 68 s each on 16 vCPUs (AMD EPYC).", "RPA+ single point on r²SCAN's orbitals, in the DFT code, 2 runs (79 to 80 atoms): 514 to 522 s each on 32 vCPUs (AMD EPYC).", "RPA+ single point, in the DFT code, 2 runs (2 atoms): 34 to 67 s each on 32 vCPUs (Intel Xeon).", "RPA+ single point on HSE06's orbitals, in the DFT code, 2 runs (79 to 80 atoms): 670 to 678 s each on 32 vCPUs (AMD EPYC).", "CCSD(T) within RPA+ single point on HSE06's orbitals, in the DFT code, 2 runs (79 to 80 atoms): 2,001 to 2,049 s each on 32 vCPUs (AMD EPYC).", "CCSD(T) within RPA+ single point, in the DFT code (2 atoms): 201 s on 32 vCPUs (Intel Xeon)."]}